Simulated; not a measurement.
{"formula": "K2UOS3", "space_group": "Immm", "property": "relaxed structure and formation energy", "method": {"name": "r²SCAN+rVV10", "program": "dft", "known_error": "On compounds of Pa to Cm in our tests, with or without rVV10, it missed over 50 measured formation enthalpies by 0.07 to 0.08 eV per atom and 147 volumes by 2.2% on average. Its competing phases and elements may have used any of our builds. Put on one zero, their energies agreed within 0.13 meV per atom in nine of ten, but about one magnetic run in fifty ended in another state."}, "notes": ["A learned potential took the relaxation's first steps, and DFT finished it. No distortion of lower symmetry was looked for, except any that an order of spins or orbitals brings, so the crystal may be unstable against one.", "The values with spin–orbit coupling rest on a further run, with no atom moved. All the others leave it out. With Pa to Cm we haven't tested the coupling's effect on the formation energy against measurement, and it can differ much between functionals and between programs.", "The hull is built from a list of measured and predicted phases of these elements, in the same method. Most of those were relaxed by a learned potential and then loosely by DFT, which in a few left the potential's cell as it was.", "In our tests the cohesive energies of Th to Cm missed by up to 1 eV per atom.", "A label such as S1 counts that element's sites, in the structure's order.", "Our list of phases has no other structure of this formula, so none was compared.", "Uranium has no stable isotope, so this crystal is radioactive.", "With spin–orbit coupling a gap in r²SCAN+rVV10 is usually too narrow, so it needn't be nearer the real one than the gap without."], "caution": "Some of these results are doubtful; see the notes after them.", "values": {"formation_energy_eV_per_atom": -1.863, "energy_above_hull_meV_per_atom": 51, "cohesive_energy_eV_per_atom": 4.71, "band_gap_eV": 0.91, "gap_is_direct": true, "least_direct_gap_eV": 0.91, "density_g_per_cm3": 4.02, "volume_Å3_per_atom": 25.31, "magnetic_order": "none", "formation_energy_with_spin_orbit_eV_per_atom": -1.889, "band_gap_with_spin_orbit_eV": 0.58, "least_direct_gap_with_spin_orbit_eV": 0.58, "dimensions_of_bonding": 3, "is_polar": false, "nearest_neighbours_Å": {"U–O": 2.08, "U–S": 2.48, "K–S": 3.18}, "neighbours": {"K": "7 S (1 at 3.18, 2 at 3.26 and 4 at 3.33 Å)", "U": "2 O at 2.08 Å (180° apart) and 4 S (2 at 2.48 and 2 at 2.61 Å) [UO₂S₄ octahedron]", "O": "2 U at 2.08 Å (180° apart)", "S1": "2 U at 2.61 Å (180° apart) and 4 K at 3.26 Å", "S2": "1 U at 2.48 Å and 5 K (1 at 3.18 and 4 at 3.33 Å)"}, "shortest_distances_of_other_pairs_Å": {"K–O": 3.62}, "lowest_mixture_of_other_formulas": [{"formula": "K3US4", "space_group": "P2/c", "share_of_atoms": 0.403, "formation_energy_eV_per_atom": -1.636, "structure_is_from": "Alexandria"}, {"formula": "K2UO2S2", "space_group": "C2/m", "share_of_atoms": 0.353, "formation_energy_eV_per_atom": -2.307, "structure_is_by_analogy": true}, {"formula": "UOS", "space_group": "P4/nmm", "share_of_atoms": 0.126, "formation_energy_eV_per_atom": -2.818, "structure_is_from": "the Materials Project"}, {"formula": "K2S5", "space_group": "P2_12_12_1", "share_of_atoms": 0.118, "formation_energy_eV_per_atom": -0.723, "structure_is_from": "the Materials Project"}], "energy_above_that_mixture_meV_per_atom": 51}, "structure": {"cell": {"a": 4.155, "b": 5.216, "c": 16.35}, "sites": [["K", "4i", 0, 0, 0.3464], ["U", "2a", 0, 0, 0], ["O", "2b", 0, 0.5, 0.5], ["S", "2d", 0.5, 0, 0.5], ["S", "4i", 0, 0, 0.1517]], "relaxed_in": "r²SCAN+rVV10", "before_relaxation": {"source": "a calculated one from the Alexandria database", "space_group": "Immm", "cell": {"a": 4.202, "b": 5.256, "c": 16.673}, "sites": [["K", "4i", 0, 0, 0.346], ["U", "2a", 0, 0, 0], ["O", "2b", 0, 0.5, 0.5], ["S", "2d", 0.5, 0, 0.5], ["S", "4i", 0, 0, 0.1496]]}}, "notes_on_the_results": {"notes": ["Through its 2 O and 4 S, U shares corners with 4 U (U–O/S–U 180°). That count leaves out K.", "The formation energy is relative to bcc K, α-U, O₂ molecules and orthorhombic S₈.", "The relaxed crystal is itself among the listed phases, one from Alexandria.", "No moments survive from a start with parallel spins.", "The band gap is direct, at the zone-boundary point k = (0.5, 0.5, 0). Here k is in the reciprocal axes of the conventional cell.", "At its size, the gap in r²SCAN+rVV10 is typically 20 to 40% too narrow, by our tests, and can be under half the real one."]}, "run_times": {"relaxation_and_ground_state": ["The learned potential PET-OMat, first guess at the structure, which DFT may not use (7 atoms): 12 s on 4 vCPUs (AMD EPYC).", "r²SCAN+rVV10 single point, 4 runs (7 atoms): from 9 s (72 k-points) to 13 s (288 k-points) on 4 vCPUs (AMD EPYC), summing to 45 s.", "r²SCAN+rVV10 relaxation (7 atoms, 144 k-points, 7 steps): 41 s on 16 vCPUs (AMD EPYC).", "r²SCAN+rVV10 single point with band energies (7 atoms, 120 k-points, bands at 121 k-points): 6 s on 16 vCPUs (AMD EPYC).", "r²SCAN+rVV10 single point with band energies (7 atoms, 120 k-points, bands at 5 k-points): 10 s on 4 vCPUs (AMD EPYC).", "r²SCAN+rVV10+SOC single point with band energies, 2 runs (7 atoms, 72 k-points): 9 s (bands at 10 k-points) and 11 s (with a search for the band edges over many further k-points) on 16 vCPUs (AMD EPYC).", "Together these used 22 vCPU-minutes."]}}